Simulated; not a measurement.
{"material": "Sr on GaAs(110)", "family": "semiconductors under one contact", "design": {"semiconductor": "GaAs", "face": "(110)", "contact": "Sr"}, "name": "Sr on GaAs(110)", "semiconductor": "GaAs", "semiconductor_face": "(110)", "contact": "Sr", "contact_structure": "fcc", "contact_space_group": "Fm-3m", "spin": "none, so any magnetic order is left out", "terminating_element": null, "segregated_element": null, "method": "Periodic cells of alternating semiconductor and contact, each with two interfaces and its own orientation of the contact, which takes the strain. The learned potential PET-MAD chose each cell's endings and arrangement. Our DFT code then relaxed all but the semiconductor's middle in r²SCAN (PAW, 480 eV). A barrier joins r²SCAN's Fermi level to the bulk's HSE06 band edges through the electrostatic potential in that middle, with spin–orbit coupling in the valence edge. It and the interface energy are means of the cell's two interfaces. The interface energy is against the bulk semiconductor and the strained contact, whose strain energy is the learned potential's, at the chemical potentials given, and against the pure element for any added atoms. A relaxation has settled once its forces are under 0.12 eV/Å and the next step promises under 0.03 eV, or once they are under 0.35 eV/Å and two steps have gained under 0.03 eV.", "check_against_measurements": {"summary": "The calculated electron barriers were compared with 84 published values, for cleanly laid metals and a few silicides on 16 semiconductors, and their difference between two semiconductors under one contact was 0.42 eV off (root mean square), or 0.38 eV without two partly finished cases. Diamond, SiC, GaN and ZnO were then set aside, as their barriers had been 0.6 to 1.2 eV off in separate checks of changing the contact, and on the other eleven it was 0.30 eV off, against 0.58 eV for predicting none, with barriers that were 0.16 eV too low on average, and nearly 0.4 eV on ZnS, ZnTe and CdTe. The difference between two contacts on one III–V crystal was worse than predicting none, and so was that between two nitrides or other such compounds on Si or Ge. On Ge, counting a later comparison, six of the seven contacts that were calculated under 0.35 eV measure 0.49 to 0.60. The ordered alloys, InAs, GaSb, AlSb, AlP, BP, BAs, BeTe, CdSe, the polar faces of CdS, compound contacts on any of these but Si and Ge, hole barriers, interface energies and the effect of changing the face are unchecked.", "properties": {"electron barrier": {"bar": "missed, with an error in a change of 0.42 eV, against a bar of 0.40 and 1.50 for predicting no change, once two partly finished cases are counted", "least_change_taken_as_resolved": "0.45 eV"}}, "failed": {"a barrier's change between two contacts on one III–V crystal": "an error in a change of 0.22 eV, against a bar of 0.40 and 0.17 for predicting no change", "a barrier's change between two nitrides or other such compounds on Si or Ge": "an error in a change of 0.36 eV, against a bar of 0.40 and 0.26 for predicting no change"}}, "notes": ["arsenic's chemical potential is against its layers as r²SCAN relaxed them, which lie much further apart than in grey arsenic", "every interface is clean and at 0 K; the search lets the outer 3 to 4 Å of each crystal mix, which for a reactive metal can take up most or all of the contact, as that may be only 11 Å thick", "the search is short and can miss the lowest arrangement, and the barriers have no image lowering or band bending", "VASP supplied the band edges' small steps from the k-mesh to the true extrema, and the spin–orbit shift", "the k-mesh is shifted to leave out the zone's centre, so states at a band's very edge aren't sampled; a negative barrier means that the Fermi level lies in the band, and its size is rough"], "caution": "Some of these results are doubtful; see the notes after them.", "electron_barrier_eV": 0.44, "hole_barrier_eV": 0.79, "hse06_band_gap_eV": 1.23, "interface_energy_J_per_m2": -2.38, "values_are": "means over the cells", "cells_without_a_result": 0, "barrier_standard_error_eV": 0.14, "barrier_standard_error_is": "from the 0.14 eV by which such a contact's cells usually scatter", "chemical_potentials_against_the_elements_eV": {"Ga": -0.45, "As": -0.45, "Sr": 0.0}, "cells": [{"contact_face": "(100)", "contact_strains_percent": [3.9, -2.0], "area_angstrom2": 113.7, "formula": "As72Ga66Sr30", "electron_barrier_eV": 0.44, "hole_barrier_eV": 0.79, "interface_energy_J_per_m2": -2.38, "rough_electron_barriers_at_the_semiconductors_upper_and_lower_faces_from_the_field_in_its_middle_eV": [0.36, 0.51], "k_mesh": [4, 2, 1], "largest_force_eV_per_angstrom": 0.046, "relaxation_settled": true, "thickest_mixed_layer_angstrom": 5.8, "contact_atoms": 30, "contact_atoms_over_3.6_angstrom_from_the_semiconductors": 0, "structure_from_the_learned_potential": {"lattice_angstrom": [[-8.019, 5.671, 0.0], [-4.01, -11.341, 0.0], [2.492, 1.245, 39.477]], "species": ["As", "As", "As", "As", "As", "Ga", "As", "Sr", "Sr", "Ga", "Ga", "Ga", "As", "As", "Sr", "Sr", "Sr", "Ga", "Sr", "Ga", "As", "As", "Ga", "Ga", "As", "Ga", "As", "As", "As", "As", "Ga", "Ga", "Ga", "Ga", "Ga", "Ga", "Ga", "Ga", "As", "Ga", "As", "As", "As", "As", "Ga", "As", "Ga", "As", "Ga", "As", "Ga", "As", "Ga", "As", "Ga", "As", "Ga", "As", "Ga", "As", "Ga", "As", "Ga", "As", "Ga", "As", "Ga", "As", "Ga", "As", "Ga", "As", "Ga", "As", "Ga", "As", "Ga", "As", "Ga", "As", "Ga", "As", "Ga", "As", "Ga", "As", "Ga", "As", "Ga", "As", "Ga", "As", "Ga", "As", "Ga", "As", "Ga", "As", "Ga", "As", "Ga", "As", "Ga", "As", "Ga", "As", "Ga", "As", "Ga", "As", "Ga", "As", "Ga", "As", "As", "As", "As", "As", "As", "Ga", "Ga", "Ga", "Ga", "Ga", "Ga", "Ga", "Ga", "Ga", "As", "As", "As", "Ga", "As", "Ga", "Ga", "As", "Ga", "Sr", "As", "Sr", "Sr", "Sr", "Sr", "Sr", "As", "As", "As", "Sr", "Sr", "Sr", "Sr", "Sr", "Sr", "As", "As", "As", "Sr", "Sr", "Sr", "Sr", "Sr", "Sr", "Sr", "Sr", "Sr", "Sr", "Sr", "Sr"], "cartesian_positions_angstrom": [[-4.043, -8.656, -18.182], [-7.387, -1.477, -18.142], [-9.642, -7.022, -17.326], [-3.333, -0.293, -15.748], [-5.393, -4.656, -15.529], [-3.945, -8.943, -15.582], [-8.95, 1.521, -15.294], [-7.046, -1.263, -14.9], [-10.279, -6.293, -14.397], [-5.172, -6.925, -14.378], [-1.383, -1.835, -14.672], [-5.286, -10.638, -14.432], [-9.636, -3.201, -14.599], [-7.55, -7.599, -13.711], [-3.435, -3.96, -13.125], [-7.258, -4.528, -12.801], [-3.998, 0.794, -12.794], [-1.191, -0.735, -12.425], [-7.968, 2.045, -12.276], [-10.006, -2.546, -12.147], [-4.152, -6.956, -12.025], [-7.923, -1.121, -11.98], [-5.472, -2.017, -11.771], [-6.541, -7.72, -11.43], [-9.902, -4.351, -10.317], [-8.076, 5.687, -10.313], [-1.98, -4.167, -10.103], [-5.982, 1.523, -10.073], [-2.221, 1.426, -10.133], [-5.886, -4.067, -10.03], [-7.713, -5.866, -10.016], [-4.303, -0.284, -9.982], [-3.942, -5.58, -9.914], [-7.987, 0.055, -9.82], [-10.013, -2.949, -8.139], [-6.039, 2.873, -8.039], [-1.955, -2.839, -8.047], [-6.065, -8.564, -8.042], [-8.032, 4.347, -8.146], [-5.998, -2.807, -7.955], [-4.006, -7.162, -8.05], [-8.012, -7.08, -7.954], [-8.041, -1.473, -7.97], [-3.982, -1.458, -7.926], [-4.01, 0.0, -6.015], [-6.015, -4.253, -6.015], [-8.019, -5.671, -6.015], [-6.015, 1.418, -6.015], [-4.01, -11.341, -6.015], [-2.005, -4.253, -6.015], [-4.01, -5.671, -6.015], [-2.005, 1.418, -6.015], [-8.019, 0.0, -6.015], [-10.024, -4.253, -6.015], [-6.015, -8.506, -4.01], [-4.01, -1.418, -4.01], [-6.015, -2.835, -4.01], [-8.019, -7.088, -4.01], [-10.024, -2.835, -4.01], [-8.019, 4.253, -4.01], [-2.005, -2.835, -4.01], [-4.01, -7.088, -4.01], [-6.015, 2.835, -4.01], [-8.019, -1.418, -4.01], [-4.01, -5.671, -2.005], [-2.005, 1.418, -2.005], [-4.01, 0.0, -2.005], [-6.015, -4.253, -2.005], [-8.019, 0.0, -2.005], [-10.024, -4.253, -2.005], [0.0, 0.0, -2.005], [-2.005, -4.253, -2.005], [-8.019, -5.671, -2.005], [-6.015, 1.418, -2.005], [-2.005, -2.835, 0.0], [-4.01, -7.088, 0.0], [-6.015, -8.506, 0.0], [-4.01, -1.418, 0.0], [-6.015, 2.835, 0.0], [-8.019, -1.418, 0.0], [-10.024, -2.835, 0.0], [-8.019, 4.253, 0.0], [-6.015, -2.835, 0.0], [-8.019, -7.088, 0.0], [0.0, 0.0, 2.005], [-2.005, -4.253, 2.005], [-4.01, -5.671, 2.005], [-6.015, -9.924, 2.005], [-8.019, -5.671, 2.005], [-6.015, 1.418, 2.005], [-8.019, 0.0, 2.005], [-10.024, -4.253, 2.005], [-4.01, 0.0, 2.005], [-6.015, -4.253, 2.005], [-10.024, -2.835, 4.01], [-8.019, 4.253, 4.01], [-2.005, -2.835, 4.01], [-4.01, -7.088, 4.01], [-6.015, -2.835, 4.01], [-8.019, -7.088, 4.01], [-6.015, 2.835, 4.01], [-8.019, -1.418, 4.01], [-6.015, -8.506, 4.01], [-4.01, -1.418, 4.01], [-8.019, 0.0, 6.015], [-10.024, -4.253, 6.015], [0.0, 0.0, 6.015], [-2.005, -4.253, 6.015], [-4.01, 0.0, 6.015], [-6.015, -4.253, 6.015], [-8.019, -5.671, 6.015], [-6.015, 1.418, 6.015], [-4.01, -5.671, 6.015], [-2.005, 1.418, 6.015], [-7.97, -1.373, 8.086], [-4.034, -7.094, 7.971], [-7.97, -7.11, 7.94], [-8.074, 4.22, 8.05], [-4.021, -1.429, 8.102], [-6.002, 2.916, 7.914], [-10.028, -2.807, 7.98], [-6.027, -2.882, 8.038], [-5.98, -8.577, 8.067], [-2.035, -2.936, 8.074], [-7.601, 0.132, 10.099], [-8.137, -5.73, 9.912], [-4.282, -5.772, 10.0], [-7.609, 5.151, 10.264], [-10.123, -4.216, 9.994], [-5.76, 1.856, 10.12], [-1.991, -4.383, 10.079], [-4.616, -0.341, 10.284], [-6.142, -4.199, 10.165], [-5.475, -9.309, 10.437], [-9.526, -7.112, 11.466], [-1.788, -0.111, 11.765], [-6.737, -0.637, 12.424], [-9.685, -1.561, 11.252], [-4.731, -7.428, 11.99], [-8.169, 2.668, 12.19], [-3.846, -2.802, 11.834], [-11.213, -4.444, 13.037], [-4.39, 1.356, 12.983], [-7.085, -5.39, 12.911], [-8.4, -2.384, 13.923], [-5.618, 4.134, 14.025], [-2.4, -3.64, 14.578], [-7.654, 0.654, 15.29], [-5.499, -2.45, 15.214], [-3.421, -6.668, 14.808], [-8.979, -4.409, 16.105], [-7.018, -8.187, 16.019], [-1.756, -0.704, 15.14], [-4.102, -9.63, 16.134], [-4.572, 0.346, 16.149], [-5.877, -5.333, 16.272], [-7.292, -0.746, 19.294], [-6.842, -5.636, 19.173], [-3.286, -8.24, 18.752], [-7.0, 4.022, 18.129], [-3.165, 0.481, 18.819], [-2.984, -3.955, 17.688], [-10.085, -4.745, 21.924], [-8.589, -8.474, 21.807], [-1.749, -1.385, 22.037], [-8.223, 0.608, 22.947], [-5.649, -3.083, 22.352], [-4.484, -7.233, 22.863]]}, "structure_relaxed_in_r2scan": {"lattice_angstrom": [[-8.019, 5.671, 0.0], [-4.01, -11.341, 0.0], [2.532, 1.336, 39.488]], "species": ["As", "As", "As", "As", "As", "Ga", "As", "Sr", "Sr", "Ga", "Ga", "Ga", "As", "As", "Sr", "Sr", "Sr", "Ga", "Sr", "Ga", "As", "As", "Ga", "Ga", "As", "Ga", "As", "As", "As", "As", "Ga", "Ga", "Ga", "Ga", "Ga", "Ga", "Ga", "Ga", "As", "Ga", "As", "As", "As", "As", "Ga", "As", "Ga", "As", "Ga", "As", "Ga", "As", "Ga", "As", "Ga", "As", "Ga", "As", "Ga", "As", "Ga", "As", "Ga", "As", "Ga", "As", "Ga", "As", "Ga", "As", "Ga", "As", "Ga", "As", "Ga", "As", "Ga", "As", "Ga", "As", "Ga", "As", "Ga", "As", "Ga", "As", "Ga", "As", "Ga", "As", "Ga", "As", "Ga", "As", "Ga", "As", "Ga", "As", "Ga", "As", "Ga", "As", "Ga", "As", "Ga", "As", "Ga", "As", "Ga", "As", "Ga", "As", "Ga", "As", "As", "As", "As", "As", "As", "Ga", "Ga", "Ga", "Ga", "Ga", "Ga", "Ga", "Ga", "Ga", "As", "As", "As", "Ga", "As", "Ga", "Ga", "As", "Ga", "Sr", "As", "Sr", "Sr", "Sr", "Sr", "Sr", "As", "As", "As", "Sr", "Sr", "Sr", "Sr", "Sr", "Sr", "As", "As", "As", "Sr", "Sr", "Sr", "Sr", "Sr", "Sr", "Sr", "Sr", "Sr", "Sr", "Sr", "Sr"], "cartesian_positions_angstrom": [[-4.01, -8.663, -18.135], [-7.383, -1.464, -18.102], [-9.624, -7.047, -17.37], [-3.304, -0.329, -15.717], [-5.392, -4.682, -15.538], [-3.932, -8.938, -15.597], [-8.858, 1.548, -15.296], [-6.976, -1.276, -14.905], [-10.268, -6.352, -14.452], [-5.18, -6.944, -14.405], [-1.413, -1.851, -14.649], [-5.256, -10.657, -14.467], [-9.641, -3.212, -14.59], [-7.544, -7.629, -13.696], [-3.447, -3.949, -13.137], [-7.262, -4.542, -12.841], [-3.987, 0.765, -12.805], [-1.125, -0.737, -12.434], [-7.945, 2.027, -12.285], [-9.996, -2.543, -12.166], [-4.147, -6.97, -12.042], [-7.888, -1.149, -11.959], [-5.468, -2.02, -11.729], [-6.542, -7.718, -11.414], [-9.896, -4.341, -10.306], [-8.072, 5.706, -10.293], [-1.981, -4.157, -10.096], [-6.002, 1.527, -10.048], [-2.235, 1.406, -10.129], [-5.892, -4.059, -10.037], [-7.711, -5.856, -10.007], [-4.346, -0.292, -9.974], [-3.948, -5.569, -9.94], [-8.003, 0.056, -9.816], [-10.016, -2.938, -8.138], [-6.056, 2.871, -8.034], [-1.959, -2.83, -8.046], [-6.071, -8.567, -8.045], [-8.031, 4.353, -8.121], [-5.996, -2.814, -7.957], [-4.019, -7.153, -8.062], [-8.029, -7.09, -7.948], [-8.037, -1.472, -7.96], [-3.985, -1.46, -7.913], [-4.01, 0.0, -6.015], [-6.015, -4.253, -6.015], [-8.019, -5.671, -6.015], [-6.015, 1.418, -6.015], [-4.01, -11.341, -6.015], [-2.005, -4.253, -6.015], [-4.01, -5.671, -6.015], [-2.005, 1.418, -6.015], [-8.019, 0.0, -6.015], [-10.024, -4.253, -6.015], [-6.015, -8.506, -4.01], [-4.01, -1.418, -4.01], [-6.015, -2.835, -4.01], [-8.019, -7.088, -4.01], [-10.024, -2.835, -4.01], [-8.019, 4.253, -4.01], [-2.005, -2.835, -4.01], [-4.01, -7.088, -4.01], [-6.015, 2.835, -4.01], [-8.019, -1.418, -4.01], [-4.01, -5.671, -2.005], [-2.005, 1.418, -2.005], [-4.01, 0.0, -2.005], [-6.015, -4.253, -2.005], [-8.019, 0.0, -2.005], [-10.024, -4.253, -2.005], [0.0, 0.0, -2.005], [-2.005, -4.253, -2.005], [-8.019, -5.671, -2.005], [-6.015, 1.418, -2.005], [-2.005, -2.835, 0.0], [-4.01, -7.088, 0.0], [-6.015, -8.506, 0.0], [-4.01, -1.418, 0.0], [-6.015, 2.835, 0.0], [-8.019, -1.418, 0.0], [-10.024, -2.835, 0.0], [-8.019, 4.253, 0.0], [-6.015, -2.835, 0.0], [-8.019, -7.088, 0.0], [0.0, 0.0, 2.005], [-2.005, -4.253, 2.005], [-4.01, -5.671, 2.005], [-6.015, -9.924, 2.005], [-8.019, -5.671, 2.005], [-6.015, 1.418, 2.005], [-8.019, 0.0, 2.005], [-10.024, -4.253, 2.005], [-4.01, 0.0, 2.005], [-6.015, -4.253, 2.005], [-10.024, -2.835, 4.01], [-8.019, 4.253, 4.01], [-2.005, -2.835, 4.01], [-4.01, -7.088, 4.01], [-6.015, -2.835, 4.01], [-8.019, -7.088, 4.01], [-6.015, 2.835, 4.01], [-8.019, -1.418, 4.01], [-6.015, -8.506, 4.01], [-4.01, -1.418, 4.01], [-8.019, 0.0, 6.015], [-10.024, -4.253, 6.015], [0.0, 0.0, 6.015], [-2.005, -4.253, 6.015], [-4.01, 0.0, 6.015], [-6.015, -4.253, 6.015], [-8.019, -5.671, 6.015], [-6.015, 1.418, 6.015], [-4.01, -5.671, 6.015], [-2.005, 1.418, 6.015], [-7.988, -1.358, 8.096], [-4.03, -7.1, 7.967], [-7.964, -7.12, 7.924], [-8.088, 4.211, 8.025], [-4.03, -1.425, 8.052], [-6.008, 2.914, 7.925], [-10.025, -2.81, 7.98], [-6.052, -2.863, 8.034], [-5.981, -8.591, 8.093], [-2.055, -2.944, 8.089], [-7.496, 0.055, 10.225], [-8.128, -5.724, 9.882], [-4.273, -5.757, 9.991], [-7.621, 5.178, 10.222], [-10.108, -4.247, 9.973], [-5.769, 1.85, 10.103], [-1.994, -4.39, 10.091], [-4.46, -0.296, 10.251], [-6.147, -4.208, 10.144], [-5.542, -9.266, 10.481], [-9.536, -7.136, 11.435], [-1.73, -0.094, 11.742], [-6.805, -0.803, 12.581], [-9.723, -1.589, 11.196], [-4.721, -7.411, 11.964], [-8.201, 2.646, 12.214], [-3.9, -2.781, 11.833], [-11.176, -4.455, 13.049], [-4.481, 1.271, 12.981], [-7.073, -5.405, 12.952], [-8.478, -2.412, 13.882], [-5.609, 4.124, 13.972], [-2.426, -3.655, 14.571], [-7.698, 0.657, 15.377], [-5.545, -2.454, 15.317], [-3.4, -6.687, 14.856], [-8.965, -4.391, 16.09], [-7.045, -8.223, 16.082], [-1.809, -0.72, 15.096], [-4.099, -9.758, 16.233], [-4.556, 0.377, 16.075], [-5.936, -5.381, 16.136], [-7.234, -0.756, 19.324], [-6.781, -5.499, 19.118], [-3.269, -8.246, 18.818], [-7.219, 4.452, 18.163], [-3.196, 0.38, 18.788], [-2.944, -3.969, 17.724], [-10.03, -4.675, 21.897], [-8.565, -8.387, 21.67], [-1.719, -1.28, 21.984], [-8.116, 0.719, 22.919], [-5.618, -3.006, 22.346], [-4.468, -7.176, 22.861]]}}], "notes_on_the_results": {"notes": ["in cell 1 the two interfaces together are rich in the semiconductor's anions, as the search could choose among a face's endings and add atoms; a real contact with fewer to draw on could have another barrier", "in cell 1 none of the contact's atoms is clear of the semiconductor's, so the Fermi level is the reacted layer's, which needn't be a metal", "the chemical potentials given are in the middle of the range that the two crystals allow; the search could add or remove atoms at those, as if from a reservoir, and the interface energy includes what that gained; had the two crystals been their only source, with pure elements left over, the same cells would give about −2.2 J/m², or less if those elements reacted in turn", "in its cell the two crystals have mixed, so the interface isn't abrupt: the barrier there is that of the mixed layer found, and not of the contact's own crystal and face, and the interface energy includes the heat of that reaction, as far as this thin cell and short search let it go", "the calculated gap is 0.2 to 0.4 eV narrower than the measured one"]}, "run_times": ["structure search with the learned potential PET-MAD (168 atoms): 510 s on 16 vCPUs (Intel Xeon).", "r²SCAN relaxation in our DFT code (168 atoms): 254 s on 60 vCPUs (Intel Xeon).", "r²SCAN single point in our DFT code (168 atoms): 448 s on 60 vCPUs (Intel Xeon)."]}